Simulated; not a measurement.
{"formula": "Tl3YSc2Se6", "space_group": "C2/m", "property": "band gap", "method": {"name": "HSE06, without phonons or spin–orbit coupling, but for the values that name the coupling", "program": "dft", "known_error": "In our tests on 150 semiconductors to which it gave 1 to 4 eV, HSE06 missed the measured gap by 0.3 eV on average, and was up to about 1 eV too narrow in ionic ones."}, "notes": ["The change that spin–orbit coupling makes to the gap is from HSE06 made self-consistent with it.", "In our tests on 16 gaps under 4 eV, HSE06 with the coupling was 0.2 eV narrower than measured on average, and it can be 1 eV narrower in an ionic crystal.", "Coordinates of k are in the reciprocal axes of the conventional cell."], "values": {"band_gap_eV": 1.27, "gap_type": "indirect", "valence_top_at": "zone-boundary point k = (0, 0, 0.5)", "conduction_bottom_at": "zone-boundary point k = (0, 1, 0)", "least_direct_gap_eV": 1.83, "least_direct_gap_at": "zone-boundary point k = (0, 0, 0.5)", "band_gap_with_spin_orbit_eV": 1.13, "least_direct_gap_with_spin_orbit_eV": 1.58}, "structure": {"cell": {"a": 6.935, "b": 12.003, "c": 8.012, "beta": 106.75}, "sites": [["Tl", "2a", 0, 0, 0], ["Tl", "4g", 0, 0.3374, 0], ["Y", "2d", 0, 0.5, 0.5], ["Sc", "4h", 0, 0.1669, 0.5], ["Se", "4i", 0.2193, 0, 0.6968], ["Se", "8j", 0.24, 0.3268, 0.7005]], "relaxed_in": "r²SCAN+rVV10", "starting_structure": "a calculated one from the Alexandria database"}, "ground_state": {"method": "r²SCAN+rVV10", "program": "dft", "energy_above_hull_meV_per_atom": 6, "band_gap_eV": 1.0, "band_gap_with_spin_orbit_eV": 0.92, "magnetic_order": "none"}, "run_times": {"this_property": ["HSE06 single point with band energies, 2 runs (12 atoms): 12 s (18 k-points, bands at 1 k-point) and 38 s (48 k-points, bands at 4 k-points) on 16 vCPUs (Intel Xeon).", "HSE06+SOC single point with band energies (12 atoms, 18 k-points, bands at 1 k-point): 87 s on 32 vCPUs (Intel Xeon).", "Together these used 60 vCPU-minutes."]}}